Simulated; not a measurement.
{"formula": "BaGa2Ge2O8", "space_group": "P2_1/c", "property": "relaxed structure and ground state", "method": {"name": "revPBE+D3", "program": "dft", "in_general": "The crystal is relaxed with density functional theory in a plane-wave PAW code, using revPBE+D3, with spin. That is revPBE, a GGA functional, with the D3(BJ) correction for dispersion forces. DFT starts from a learned potential's guess (PET-MAD or PET-OMat) where that lies near the starting structure, and from the starting structure too where the guess goes far. A few collinear magnetic orders are tried wherever a moment survives, and the relaxation keeps the starting symmetry unless such an order lowers it. All this is at 0 K, for perfectly ordered crystals, without zero-point energy, spin–orbit coupling or a Hubbard U."}, "structure": {"cell": {"a": 8.941, "b": 10.014, "c": 9.236, "beta": 90.19}, "sites": [["Ba", "4e", 0.2505, 0.0896, 0.1215], ["Ga", "4e", 0.0761, 0.6936, 0.0572], ["Ga", "4e", 0.4292, 0.079, 0.7338], ["Ge", "4e", 0.0649, 0.0828, 0.7398], ["Ge", "4e", 0.4352, 0.6976, 0.0607], ["O", "4e", -0.0034, 0.0814, 0.2976], ["O", "4e", 0.0653, 0.6306, 0.6237], ["O", "4e", 0.0688, 0.1894, 0.5882], ["O", "4e", 0.2436, 0.0943, 0.8249], ["O", "4e", 0.2619, 0.6453, -0.0107], ["O", "4e", 0.4225, 0.1867, 0.5725], ["O", "4e", 0.4374, 0.633, 0.62], ["O", "4e", 0.5049, 0.0944, 0.2925]], "relaxed_in": "revPBE+D3", "starting_structure": "a measured one from the Crystallography Open Database", "before_relaxation": {"space_group": "P2_1/c", "cell": {"a": 8.77, "b": 9.903, "c": 9.349, "beta": 90.36}, "sites": [["Ba", "4e", 0.2498, 0.0882, 0.1088], ["Ga", "4e", 0.07, 0.6933, 0.0609], ["Ga", "4e", 0.433, 0.0795, 0.7306], ["Ge", "4e", 0.0633, 0.0821, 0.7352], ["Ge", "4e", 0.4376, 0.6963, 0.0633], ["O", "4e", 0.0068, 0.0789, 0.3026], ["O", "4e", 0.058, 0.6343, 0.6239], ["O", "4e", 0.0625, 0.1928, 0.589], ["O", "4e", 0.2442, 0.0867, 0.8146], ["O", "4e", 0.2581, 0.6471, 0.0056], ["O", "4e", 0.4311, 0.1907, 0.5769], ["O", "4e", 0.442, 0.6352, 0.6218], ["O", "4e", 0.4938, 0.0883, 0.301]]}}, "values": {"volume_Å3_per_atom": 15.9, "density_g_per_cm3": 4.42, "formation_energy_eV_per_atom": -1.965, "band_gap_eV": 3.42, "least_direct_gap_eV": 3.42, "magnetic_order": "none"}, "measured": ["Measured at an unlisted temperature: a = 8.770 Å, b = 9.903 Å, c = 9.349 Å and β = 90.36° (Calleri and Gazzoni, Acta Crystallographica B 32, 1196, 1976; COD 2106905). The relaxed volume is 1.9% larger. In the measured cell, the relaxed fractional coordinates put every atom within 0.16 Å of its measured place."], "notes_on_the_results": {"notes": ["Relaxed BaGa₂Ge₂O₈: space group P2_1/c, 52 atoms in the primitive cell, 15.90 Å³ per atom, 4.42 g/cm³", "Neighbours: Ba has 7 O at 2.74 to 2.80 Å [3 more O at 3.60 to 3.68 Å]. Ga1 and Ga2 have 4 O at 1.84 to 1.88 Å [GaO₄ tetrahedron, angles 99 to 117°]. Ge1 and Ge2 have 4 O at 1.76 to 1.79 Å [GeO₄ tetrahedron, angles 101 to 115°]. O1, O2, O3, O4, O6, O7 and O8 have 1 Ge at 1.76 to 1.79 Å, 1 Ga at 1.84 to 1.88 Å (Ge–O–Ga 120 to 126°) and 1 Ba at 2.74 to 2.80 Å. O5 has 1 Ge at 1.76 Å and 1 Ga at 1.84 Å (Ge–O–Ga 126°). The shortest Ga–Ge distance is 3.17 Å, Ba–Ge 3.55 Å and Ba–Ga 3.58 Å.", "Formation energy: −1.965 eV per atom, from bcc Ba (space group Im-3m), α-Ga (space group Cmce), Ge (space group Fd-3m) and O₂ molecules.", "Magnetism: no moments survive from a start with parallel spins.", "Band gap (revPBE+D3): 3.42 eV, direct, at Γ."]}, "run_times": {"this_calculation": ["The learned potential PET-MAD, first guess at the structure, which DFT may not use (52 atoms): 20 s on 4 vCPUs (AMD EPYC).", "revPBE+D3 single point, 2 runs (52 atoms): 16 s (54 k-points) and 18 s (16 k-points, spin-polarised) on 16 vCPUs (AMD EPYC).", "revPBE+D3 relaxation (52 atoms, 16 k-points, 7 steps): 20 s on 16 vCPUs (AMD EPYC).", "revPBE+D3 single point with band energies, 2 runs (52 atoms, 16 k-points): 22 s (bands at 5 k-points) and 35 s (bands at 59 k-points) on 16 vCPUs.", "s-dftd3, D3 dispersion energies at several volumes (52 atoms): 1 s on 4 vCPUs (AMD EPYC).", "Together these used 31 vCPU-minutes."]}}